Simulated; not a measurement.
{"formula": "CaTa4O11", "space_group": "P6_322", "property": "permittivity and refractive index", "units": {}, "notes": ["The starting structure is a measured one from the Crystallography Open Database, with 32 atoms in the primitive cell.", "A method without structure_from relaxed the crystal itself. Its time sums all of its runs on this crystal, with any search of magnetic orders. A method with structure_from starts from that ground state, whose runs its time leaves out, and so does one with relaxed_again_from, which then relaxes the crystal by its own method. Runs on elements and free atoms, which many crystals share, are mostly left out too. Machines differ, so like runs' times can differ severalfold. K-points are counted before symmetry."], "notes_on_several_methods": [{"methods": ["B3LYP", "HSE06", "HSE06+D3", "HSEsol", "PBE0", "r²SCAN0", "r²SCANh"], "note": "The force constants come from a coarser k-mesh than usual, and are corrected by the change that r²SCAN shows between the two."}], "caution": "Some of these results are doubtful; see the notes after them.", "calculated": {"the local density approximation": [{"method": "LDA", "program": "dft", "structure_from": "LDA", "calculation": "the dielectric response", "qualified_as": {"refractive index": "of the electrons alone, at long wavelengths", "birefringence": "of the electrons alone, at long wavelengths; in size"}, "caution": "Some of these results are doubtful; see the notes after them.", "values": {"static permittivity": 33.0, "electronic permittivity": 5.18, "refractive index": 2.28, "birefringence": 0.082}, "details": {"static permittivity": "a mean over directions, with 27.1 along a and 44.9 along c of the calculated P6_322 cell", "electronic permittivity": "a mean over directions, with 5.05 along a and 5.43 along c of the calculated P6_322 cell", "refractive index": "a mean over directions, with 2.25 along a and 2.33 along c of the calculated P6_322 cell"}, "vCPU_hours": 0.24, "longest_run": "LDA DFPT Γ-point phonons, permittivity and Born charges with their ground state (32 atoms, 32 k-points, further k-points of its own for the field's response): 54 s on 16 vCPUs (AMD EPYC)"}], "GGAs": [{"method": "BLYP", "program": "dft", "structure_from": "BLYP", "calculation": "the dielectric response", "qualified_as": {"refractive index": "of the electrons alone, at long wavelengths", "birefringence": "of the electrons alone, at long wavelengths; in size"}, "caution": "Some of these results are doubtful; see the notes after them.", "values": {"static permittivity": 51.3, "electronic permittivity": 5.13, "refractive index": 2.27, "birefringence": 0.0504}, "details": {"static permittivity": "a mean over directions, with 44.6 along a and 64.6 along c of the calculated P6_322 cell", "electronic permittivity": "a mean over directions, with 5.06 along a and 5.29 along c of the calculated P6_322 cell", "refractive index": "a mean over directions, with 2.25 along a and 2.3 along c of the calculated P6_322 cell"}, "vCPU_hours": 0.3, "longest_run": "BLYP DFPT Γ-point phonons, permittivity and Born charges with their ground state (32 atoms, 32 k-points, further k-points of its own for the field's response): 68 s on 16 vCPUs (AMD EPYC)"}, {"method": "PBE", "program": "dft", "structure_from": "PBE", "calculation": "the dielectric response", "qualified_as": {"refractive index": "of the electrons alone, at long wavelengths", "birefringence": "of the electrons alone, at long wavelengths; in size"}, "values": {"static permittivity": 45.4, "electronic permittivity": 5.15, "refractive index": 2.27, "birefringence": 0.0613}, "details": {"static permittivity": "a mean over directions, with 38 along a and 60.2 along c of the calculated P6_322 cell", "electronic permittivity": "a mean over directions, with 5.06 along a and 5.34 along c of the calculated P6_322 cell", "refractive index": "a mean over directions, with 2.25 along a and 2.31 along c of the calculated P6_322 cell"}, "vCPU_hours": 1.3, "longest_run": "PBE DFPT Γ-point phonons, permittivity and Born charges with their ground state (32 atoms, 32 k-points, 144-point k-mesh for the field's response in a reduced basis): 5.0 min on 16 vCPUs (AMD EPYC)"}, {"method": "PBEsol", "program": "dft", "structure_from": "PBEsol", "calculation": "the dielectric response", "qualified_as": {"refractive index": "of the electrons alone, at long wavelengths", "birefringence": "of the electrons alone, at long wavelengths; in size"}, "caution": "Some of these results are doubtful; see the notes after them.", "values": {"static permittivity": 37.6, "electronic permittivity": 5.18, "refractive index": 2.28, "birefringence": 0.0738}, "details": {"static permittivity": "a mean over directions, with 30.9 along a and 51.2 along c of the calculated P6_322 cell", "electronic permittivity": "a mean over directions, with 5.07 along a and 5.41 along c of the calculated P6_322 cell", "refractive index": "a mean over directions, with 2.25 along a and 2.33 along c of the calculated P6_322 cell"}, "vCPU_hours": 0.44, "longest_run": "PBEsol DFPT Γ-point phonons, permittivity and Born charges with their ground state (32 atoms, 32 k-points, further k-points of its own for the field's response): 99 s on 16 vCPUs (AMD EPYC)"}, {"method": "revPBE", "program": "dft", "structure_from": "revPBE", "calculation": "the dielectric response", "qualified_as": {"refractive index": "of the electrons alone, at long wavelengths", "birefringence": "of the electrons alone, at long wavelengths; in size"}, "caution": "Some of these results are doubtful; see the notes after them.", "values": {"static permittivity": 53.4, "electronic permittivity": 5.14, "refractive index": 2.27, "birefringence": 0.0538}, "details": {"static permittivity": "a mean over directions, with 44.2 along a and 71.9 along c of the calculated P6_322 cell", "electronic permittivity": "a mean over directions, with 5.06 along a and 5.31 along c of the calculated P6_322 cell", "refractive index": "a mean over directions, with 2.25 along a and 2.3 along c of the calculated P6_322 cell"}, "vCPU_hours": 0.4, "longest_run": "revPBE DFPT Γ-point phonons, permittivity and Born charges with their ground state (32 atoms, 32 k-points, further k-points of its own for the field's response): 89 s on 16 vCPUs (AMD EPYC)"}, {"method": "RPBE", "program": "dft", "structure_from": "RPBE", "calculation": "the dielectric response", "qualified_as": {"refractive index": "of the electrons alone, at long wavelengths", "birefringence": "of the electrons alone, at long wavelengths; in size"}, "caution": "Some of these results are doubtful; see the notes after them.", "values": {"static permittivity": 57.0, "electronic permittivity": 5.14, "refractive index": 2.27, "birefringence": 0.0514}, "details": {"static permittivity": "a mean over directions, with 46.9 along a and 77.1 along c of the calculated P6_322 cell", "electronic permittivity": "a mean over directions, with 5.06 along a and 5.3 along c of the calculated P6_322 cell", "refractive index": "a mean over directions, with 2.25 along a and 2.3 along c of the calculated P6_322 cell"}, "vCPU_hours": 0.29, "longest_run": "RPBE DFPT Γ-point phonons, permittivity and Born charges with their ground state (32 atoms, 32 k-points, further k-points of its own for the field's response): 65 s on 16 vCPUs (AMD EPYC)"}], "GGAs with dispersion forces": [{"method": "PBE+D3", "program": "dft", "structure_from": "PBE+D3", "calculation": "the dielectric response", "qualified_as": {"refractive index": "of the electrons alone, at long wavelengths", "birefringence": "of the electrons alone, at long wavelengths; in size"}, "values": {"static permittivity": 41.7, "electronic permittivity": 5.14, "refractive index": 2.27, "birefringence": 0.0661}, "details": {"static permittivity": "a mean over directions, with 35 along a and 55.1 along c of the calculated P6_322 cell", "electronic permittivity": "a mean over directions, with 5.04 along a and 5.34 along c of the calculated P6_322 cell", "refractive index": "a mean over directions, with 2.25 along a and 2.31 along c of the calculated P6_322 cell"}, "vCPU_hours": 1.9, "longest_run": "PBE+D3 DFPT Γ-point phonons, permittivity and Born charges with their ground state (32 atoms, 32 k-points, 144-point k-mesh for the field's response in a reduced basis): 7.3 min on 16 vCPUs (AMD EPYC)"}, {"method": "revPBE+D3", "program": "dft", "structure_from": "revPBE+D3", "calculation": "the dielectric response", "qualified_as": {"refractive index": "of the electrons alone, at long wavelengths", "birefringence": "of the electrons alone, at long wavelengths; in size"}, "caution": "Some of these results are doubtful; see the notes after them.", "values": {"static permittivity": 43.9, "electronic permittivity": 5.12, "refractive index": 2.26, "birefringence": 0.0643}, "details": {"static permittivity": "a mean over directions, with 36.6 along a and 58.5 along c of the calculated P6_322 cell", "electronic permittivity": "a mean over directions, with 5.03 along a and 5.32 along c of the calculated P6_322 cell", "refractive index": "a mean over directions, with 2.24 along a and 2.31 along c of the calculated P6_322 cell"}, "vCPU_hours": 0.25, "longest_run": "revPBE+D3 DFPT Γ-point phonons, permittivity and Born charges with their ground state (32 atoms, 32 k-points, further k-points of its own for the field's response): 57 s on 16 vCPUs (AMD EPYC)"}], "meta-GGAs": [{"method": "r²SCAN", "program": "dft", "structure_from": "r²SCAN", "calculation": "the dielectric response", "qualified_as": {"refractive index": "of the electrons alone, at long wavelengths", "birefringence": "of the electrons alone, at long wavelengths; in size"}, "values": {"static permittivity": 37.6, "electronic permittivity": 4.74, "refractive index": 2.18, "birefringence": 0.0569}, "details": {"static permittivity": "a mean over directions, with 31.6 along a and 49.7 along c of the calculated P6_322 cell", "electronic permittivity": "a mean over directions, with 4.65 along a and 4.9 along c of the calculated P6_322 cell", "refractive index": "a mean over directions, with 2.16 along a and 2.21 along c of the calculated P6_322 cell"}, "vCPU_hours": 0.33, "longest_run": "r²SCAN DFPT Γ-point phonons, permittivity and Born charges with their ground state (32 atoms, 32 k-points, further k-points of its own for the field's response): 74 s on 16 vCPUs (AMD EPYC)"}, {"method": "r²SCAN", "program": "dft", "structure_from": "r²SCAN+rVV10", "calculation": "the dielectric response", "qualified_as": {"refractive index": "of the electrons alone, at long wavelengths", "birefringence": "of the electrons alone, at long wavelengths; in size"}, "values": {"electronic permittivity": 4.74, "refractive index": 2.18, "birefringence": 0.06}, "details": {"electronic permittivity": "a mean over directions, with 4.65 along a and 4.91 along c of the calculated P6_322 cell", "refractive index": "a mean over directions, with 2.16 along a and 2.22 along c of the calculated P6_322 cell"}, "vCPU_hours": 1.2, "longest_run": "r²SCAN+rVV10 finite-difference Γ-point phonons with their ground state (32 atoms, 32 k-points): 4.1 min on 16 vCPUs (AMD EPYC)", "time_is_shared_with": ["r²SCAN+rVV10"]}, {"method": "r²SCAN", "program": "dft", "structure_from": "r²SCAN+D4", "calculation": "the dielectric response", "qualified_as": {"refractive index": "of the electrons alone, at long wavelengths", "birefringence": "of the electrons alone, at long wavelengths; in size"}, "values": {"electronic permittivity": 4.73, "refractive index": 2.18, "birefringence": 0.0577}, "details": {"electronic permittivity": "a mean over directions, with 4.65 along a and 4.9 along c of the calculated P6_322 cell", "refractive index": "a mean over directions, with 2.16 along a and 2.21 along c of the calculated P6_322 cell"}, "vCPU_hours": 0.63, "longest_run": "r²SCAN+D4 finite-difference Γ-point phonons with their ground state (32 atoms, 32 k-points): 2.0 min on 16 vCPUs (AMD EPYC)", "time_is_shared_with": ["r²SCAN+D4"]}, {"method": "r²SCAN+D3", "program": "dft", "structure_from": "r²SCAN+D3", "calculation": "the dielectric response", "qualified_as": {"refractive index": "of the electrons alone, at long wavelengths", "birefringence": "of the electrons alone, at long wavelengths; in size"}, "values": {"static permittivity": 36.4, "electronic permittivity": 4.74, "refractive index": 2.18, "birefringence": 0.0586}, "details": {"static permittivity": "a mean over directions, with 30.6 along a and 48 along c of the calculated P6_322 cell", "electronic permittivity": "a mean over directions, with 4.65 along a and 4.91 along c of the calculated P6_322 cell", "refractive index": "a mean over directions, with 2.16 along a and 2.21 along c of the calculated P6_322 cell"}, "vCPU_hours": 0.5, "longest_run": "r²SCAN+D3 DFPT Γ-point phonons, permittivity and Born charges with their ground state (32 atoms, 32 k-points, further k-points of its own for the field's response): 1.9 min on 16 vCPUs (AMD EPYC)"}, {"method": "r²SCAN+D4", "program": "dft", "structure_from": "r²SCAN+D4", "calculation": "the dielectric response", "values": {"static permittivity": 36.8}, "details": {"static permittivity": "a mean over directions, with 31 along a and 48.4 along c of the calculated P6_322 cell"}, "vCPU_hours": 0.63, "longest_run": "r²SCAN+D4 finite-difference Γ-point phonons with their ground state (32 atoms, 32 k-points): 2.0 min on 16 vCPUs (AMD EPYC)", "time_is_shared_with": ["r²SCAN"]}, {"method": "r²SCAN+rVV10", "program": "dft", "structure_from": "r²SCAN+rVV10", "calculation": "the dielectric response", "values": {"static permittivity": 35.8}, "details": {"static permittivity": "a mean over directions, with 30 along a and 47.3 along c of the calculated P6_322 cell"}, "vCPU_hours": 1.2, "longest_run": "r²SCAN+rVV10 finite-difference Γ-point phonons with their ground state (32 atoms, 32 k-points): 4.1 min on 16 vCPUs (AMD EPYC)", "time_is_shared_with": ["r²SCAN"]}], "hybrid functionals": [{"method": "B3LYP", "program": "dft", "structure_from": "B3LYP", "calculation": "the dielectric response", "qualified_as": {"refractive index": "of the electrons alone, at long wavelengths", "birefringence": "of the electrons alone, at long wavelengths; in size"}, "values": {"static permittivity": 41.9, "electronic permittivity": 4.44, "refractive index": 2.11, "birefringence": 0.0489}, "details": {"static permittivity": "a mean over directions, with 36.5 along a and 52.6 along c of the calculated P6_322 cell", "electronic permittivity": "a mean over directions, with 4.37 along a and 4.57 along c of the calculated P6_322 cell", "refractive index": "a mean over directions, with 2.09 along a and 2.14 along c of the calculated P6_322 cell"}, "vCPU_hours": 18, "longest_run": "B3LYP DFPT Γ-point phonons with their ground state (32 atoms, 18 k-points): 23 min on 32 vCPUs (AMD EPYC)"}, {"method": "HSE06", "program": "dft", "structure_from": "HSE06", "calculation": "the dielectric response", "qualified_as": {"refractive index": "of the electrons alone, at long wavelengths", "birefringence": "of the electrons alone, at long wavelengths; in size"}, "values": {"static permittivity": 36.6, "electronic permittivity": 4.37, "refractive index": 2.09, "birefringence": 0.0543}, "details": {"static permittivity": "a mean over directions, with 30.9 along a and 48.1 along c of the calculated P6_322 cell", "electronic permittivity": "a mean over directions, with 4.29 along a and 4.52 along c of the calculated P6_322 cell", "refractive index": "a mean over directions, with 2.07 along a and 2.13 along c of the calculated P6_322 cell"}, "vCPU_hours": 5.4, "longest_run": "HSE06 DFPT Γ-point phonons with their ground state (32 atoms, 18 k-points): 5.2 min on 32 vCPUs (AMD EPYC)"}, {"method": "HSE06+D3", "program": "dft", "structure_from": "HSE06+D3", "calculation": "the dielectric response", "qualified_as": {"refractive index": "of the electrons alone, at long wavelengths", "birefringence": "of the electrons alone, at long wavelengths; in size"}, "values": {"static permittivity": 33.4, "electronic permittivity": 4.37, "refractive index": 2.09, "birefringence": 0.0586}, "details": {"static permittivity": "a mean over directions, with 28.2 along a and 43.9 along c of the calculated P6_322 cell", "electronic permittivity": "a mean over directions, with 4.29 along a and 4.53 along c of the calculated P6_322 cell", "refractive index": "a mean over directions, with 2.07 along a and 2.13 along c of the calculated P6_322 cell"}, "vCPU_hours": 14, "longest_run": "HSE06 DFPT permittivity and Born charges with their ground state (32 atoms, 18 k-points): 20 min on 32 vCPUs (Intel Xeon)"}, {"method": "HSEsol", "program": "dft", "structure_from": "HSEsol", "calculation": "the dielectric response", "qualified_as": {"refractive index": "of the electrons alone, at long wavelengths", "birefringence": "of the electrons alone, at long wavelengths; in size"}, "values": {"static permittivity": 32.4, "electronic permittivity": 4.4, "refractive index": 2.1, "birefringence": 0.0615}, "details": {"static permittivity": "a mean over directions, with 27 along a and 43.2 along c of the calculated P6_322 cell", "electronic permittivity": "a mean over directions, with 4.31 along a and 4.57 along c of the calculated P6_322 cell", "refractive index": "a mean over directions, with 2.08 along a and 2.14 along c of the calculated P6_322 cell"}, "vCPU_hours": 19, "longest_run": "HSEsol DFPT Γ-point phonons with their ground state (32 atoms, 18 k-points): 30 min on 32 vCPUs (Intel Xeon)"}, {"method": "PBE0", "program": "dft", "structure_from": "PBE0", "calculation": "the dielectric response", "qualified_as": {"refractive index": "of the electrons alone, at long wavelengths", "birefringence": "of the electrons alone, at long wavelengths; in size"}, "values": {"static permittivity": 36.5, "electronic permittivity": 4.34, "refractive index": 2.08, "birefringence": 0.0533}, "details": {"static permittivity": "a mean over directions, with 30.7 along a and 48 along c of the calculated P6_322 cell", "electronic permittivity": "a mean over directions, with 4.26 along a and 4.49 along c of the calculated P6_322 cell", "refractive index": "a mean over directions, with 2.06 along a and 2.12 along c of the calculated P6_322 cell"}, "vCPU_hours": 20, "longest_run": "PBE0 DFPT Γ-point phonons with their ground state (32 atoms, 18 k-points): 32 min on 32 vCPUs (Intel Xeon)"}, {"method": "r²SCAN with independent particles and HSE06's gap", "program": "dft", "structure_from": "r²SCAN", "calculation": "an absorption spectrum", "qualified_as": {"electronic permittivity": "a mean over directions"}, "values": {"electronic permittivity": 4.34}, "vCPU_hours": 1.2, "longest_run": "r²SCAN single point with independent-particle optics (32 atoms, 75 k-points, 141 empty bands): 13 min on 4 vCPUs (AMD EPYC)", "time_is_shared_with": ["r²SCAN with independent particles and HSE06's gap, at 589 nm", "r²SCAN with independent particles and HSE06's gap, at long wavelengths"]}, {"method": "r²SCAN with independent particles and HSE06's gap, at 589 nm", "program": "dft", "structure_from": "r²SCAN", "calculation": "an absorption spectrum", "qualified_as": {"refractive index": "a mean over directions", "birefringence": "in size"}, "values": {"refractive index": 2.13, "birefringence": 0.0681}, "vCPU_hours": 1.2, "longest_run": "r²SCAN single point with independent-particle optics (32 atoms, 75 k-points, 141 empty bands): 13 min on 4 vCPUs (AMD EPYC)", "time_is_shared_with": ["r²SCAN with independent particles and HSE06's gap", "r²SCAN with independent particles and HSE06's gap, at long wavelengths"]}, {"method": "r²SCAN with independent particles and HSE06's gap, at long wavelengths", "program": "dft", "structure_from": "r²SCAN", "calculation": "an absorption spectrum", "qualified_as": {"refractive index": "a mean over directions", "birefringence": "in size"}, "values": {"refractive index": 2.08, "birefringence": 0.0604}, "vCPU_hours": 1.2, "longest_run": "r²SCAN single point with independent-particle optics (32 atoms, 75 k-points, 141 empty bands): 13 min on 4 vCPUs (AMD EPYC)", "time_is_shared_with": ["r²SCAN with independent particles and HSE06's gap", "r²SCAN with independent particles and HSE06's gap, at 589 nm"]}, {"method": "r²SCAN0", "program": "dft", "structure_from": "r²SCAN0", "calculation": "the dielectric response", "qualified_as": {"refractive index": "of the electrons alone, at long wavelengths", "birefringence": "of the electrons alone, at long wavelengths; in size"}, "values": {"static permittivity": 33.0, "electronic permittivity": 4.16, "refractive index": 2.04, "birefringence": 0.0506}, "details": {"static permittivity": "a mean over directions, with 27.9 along a and 43.3 along c of the calculated P6_322 cell", "electronic permittivity": "a mean over directions, with 4.09 along a and 4.3 along c of the calculated P6_322 cell", "refractive index": "a mean over directions, with 2.02 along a and 2.07 along c of the calculated P6_322 cell"}, "vCPU_hours": 19, "longest_run": "r²SCAN0 DFPT Γ-point phonons with their ground state (32 atoms, 18 k-points): 25 min on 32 vCPUs (AMD EPYC)"}, {"method": "r²SCANh", "program": "dft", "structure_from": "r²SCANh", "calculation": "the dielectric response", "qualified_as": {"refractive index": "of the electrons alone, at long wavelengths", "birefringence": "of the electrons alone, at long wavelengths; in size"}, "values": {"static permittivity": 35.9, "electronic permittivity": 4.47, "refractive index": 2.11, "birefringence": 0.0578}, "details": {"static permittivity": "a mean over directions, with 30.1 along a and 47.4 along c of the calculated P6_322 cell", "electronic permittivity": "a mean over directions, with 4.39 along a and 4.63 along c of the calculated P6_322 cell", "refractive index": "a mean over directions, with 2.09 along a and 2.15 along c of the calculated P6_322 cell"}, "vCPU_hours": 15, "longest_run": "r²SCANh DFPT Γ-point phonons with their ground state (32 atoms, 18 k-points): 20 min on 32 vCPUs (AMD EPYC)"}]}, "notes_on_the_results": {"notes_on_several_methods": [{"methods": ["LDA", "BLYP", "PBEsol", "revPBE", "RPBE", "revPBE+D3"], "note": "The k-mesh may be coarse for the vibrations. It wasn't refined further, since a small error in their forces would change the static permittivity by under 4%."}]}}